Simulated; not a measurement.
{"formula": "Cd4SeS3", "space_group": "Pmn2_1", "property": "point defect", "of": {"defect": "Se vacancy"}, "method": {"name": "HSE06 supercell at one k-point, with the atoms held where r²SCAN+rVV10 left them after a search in PBEsol, and corrected for its size", "program": "VASP 6.6.1, with our DFT code for the band gap and the permittivities, and pydefect 0.10.1 for the correction", "known_error": "Seven anion vacancies' levels were 0.5 eV from measured ones on average."}, "notes": ["Charges from +2 to 0 were calculated, in a supercell of 48 atoms whose images lie 9.9 Å apart. There, at one mean-value k-point, away from Γ, VASP relaxed seven defect structures with PBEsol, and then, with r²SCAN+rVV10, the best at each charge that the defect held. A relaxation stops, often at its first step in the second functional, once it is predicted to gain under 4 meV more in the first or 8 meV in the second, and that gain is counted. One that runs out of steps may have up to 50 meV left. The size correction (after Kumagai and Oba) uses a static permittivity of 8.8 to 9.4 by axis.", "The remaining notes are on the crystal's structure and ground state.", "The gap in r²SCAN+rVV10 is typically 20 to 30% too narrow, by our tests."], "caution": "Some of these results are doubtful; see the notes after them.", "values": {"host_band_gap_eV": 2.04, "stable_charges": [2, 0], "further_charges_may_be_stable": true, "transition_levels": [{"charges": "+2/0", "above_valence_band_eV": 1.35, "below_conduction_band_eV": 0.69}]}, "structure": {"cell": {"a": 8.371, "b": 7.25, "c": 6.812}, "sites": [["Cd", "2a", 0, 0.163, 0], ["Cd", "2a", 0, 0.8217, 0.4838], ["Cd", "4b", 0.2439, 0.6624, 0.9828], ["Se", "2a", 0, 0.1649, 0.6116], ["S", "2a", 0, 0.8295, 0.1113], ["S", "4b", 0.2491, 0.3342, 0.1104]], "relaxed_in": "r²SCAN+rVV10", "starting_structure": "a calculated one from the Alexandria database"}, "ground_state": {"method": "r²SCAN+rVV10", "program": "our DFT code", "energy_above_hull_meV_per_atom": 2, "magnetic_order": "none"}, "notes_on_the_results": {"notes": ["VASP then ran HSE06 on three of the defect's structures and on the perfect cell, with the atoms held. Those are the states that were stable in r²SCAN or might become so, and the hybrid hasn't tested any other charge. The valence-band top is the perfect cell's highest level, moved by r²SCAN's step from its k-point to the true top, and the gap of 2.0 eV is HSE06's by our DFT code.", "As the Fermi level rises through the gap, the defect's charge goes from +2 to 0. (+2/0) lies 1.35 eV above the valence-band top and 0.69 eV below the conduction-band bottom. It takes more than one electron at once (negative U), and there the charge +1 lies 0.45 eV higher. No negative state was found to be stable in the gap.", "Counting from the valence-band top, the study from r²SCAN+rVV10's energies, in the same gap, has (+2/0) at 1.10 eV.", "At a charge of +2, its 4 nearest Cd (at first 2.64 Å away) move about 0.6 Å outwards. At a charge of 0, its 4 nearest Cd (at first 2.64 Å away) move by up to 0.4 Å outwards and 0.7 Å inwards.", "No run was made at a negative charge, since the search stops where PBEsol shows no level of the defect's own for more electrons, so such a state isn't ruled out."]}, "run_times": {"this_property": ["Our DFT code, r²SCAN single point, 2 runs (16 atoms): 15 s (24 k-points) and 40 s (96 k-points) on 4 vCPUs (AMD EPYC).", "Our DFT code, r²SCAN single point with band energies (16 atoms, 24 k-points, bands at 72 k-points): 18 s on 16 vCPUs (AMD EPYC).", "Our DFT code, r²SCAN single point with band energies (16 atoms, 24 k-points, bands at 5 k-points): 21 s on 4 vCPUs (AMD EPYC).", "Our DFT code, HSE06 single point (16 atoms, 36 k-points): 2.8 min on 16 vCPUs (AMD EPYC).", "Our DFT code, r²SCAN single point with band energies (16 atoms, 54 k-points, bands at 4 k-points): 33 s on 4 vCPUs (Intel Xeon Platinum 8259CL).", "Our DFT code, r²SCAN DFPT Γ-point phonons, permittivity and Born charges with their ground state (16 atoms, 36 k-points, 100-point k-mesh for the density and further k-points of its own for the field's response): 7.2 min on 4 vCPUs (Intel Xeon 6975P-C).", "pydefect, finite-size charge corrections, 12 runs: 2 to 3 s each on 4 vCPUs, summing to 27 s.", "Its runs, timed or not, include those on the perfect crystal, and the semilocal search for the defect's structures."]}}